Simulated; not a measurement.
{"formula": "Cs2PoOF4", "space_group": "Cmcm", "property": "effective masses", "method": {"name": "r²SCAN without spin–orbit coupling or phonons, as the bare bands' conductivity masses, averaged over each edge's carriers at 300 K", "program": "The DFT code and BoltzTraP2 26.3.1"}, "notes": ["A carrier's mass is the harmonic mean over directions.", "The distance to the next band is the least at one k-point, among the states within 0.1 eV of the edge.", "Spin–orbit coupling on its heavy atoms can change the masses markedly.", "Values are capped at 50 mₑ. A heavier mass is only rough, and the interpolation's noise can make it far too light.", "Coordinates of k are in the reciprocal axes of the conventional cell.", "The remaining notes are on the crystal's structure and ground state.", "Nearly all the compounds of Po from which the hull is built are copies of like elements' compounds, so a missing competing phase is likelier than usual.", "Without spin–orbit coupling, the gap in r²SCAN of a compound of Pb, Bi or Po can be far wider than the real one, as it is in PbTe and Bi₂Te₃.", "With spin–orbit coupling a gap in r²SCAN is usually too narrow, so it needn't be nearer the real one than the gap without."], "caution": "Some of these results are doubtful; see the notes after them.", "values": {"electron_mass_mₑ": 2.0, "electron_masses_by_direction_mₑ": {"along a": 1.6, "along c": 1.6, "along b": 4.1}, "electron_density_of_states_mass_mₑ": 3.8, "effective_density_of_conduction_states_at_300_K_per_cm3": 1.9e+20, "conduction_bottom_at": "near k = (0, 1, 0.33)", "distance_to_the_next_conduction_band_eV": 0.0, "hole_mass_mₑ": 11, "hole_masses_by_direction_mₑ": {"along a": 4.5, "along c": 17, "along b": "over 50"}, "hole_density_of_states_mass_mₑ": 17, "effective_density_of_valence_states_at_300_K_per_cm3": 1.8e+21, "valence_top_at": "Γ", "distance_to_the_next_valence_band_eV": 0.0}, "structure": {"cell": {"a": 6.885, "b": 14.626, "c": 7.241}, "sites": [["Cs", "4c", 0, 0.0588, 0.25], ["Cs", "4c", 0, 0.7447, 0.25], ["Po", "4c", 0, 0.3919, 0.25], ["O", "4c", 0, 0.2623, 0.25], ["F", "16h", 0.2265, 0.3922, 0.0419]], "relaxed_in": "r²SCAN", "starting_structure": "a guess, made by putting other elements into another crystal's structure, with its cell estimated from like compounds, by learned potentials and a fit to DFT's volumes"}, "ground_state": {"method": "r²SCAN", "program": "dft", "energy_above_hull_meV_per_atom": 9, "magnetic_order": "none"}, "notes_on_the_results": {"notes": ["Holes, whose edge lies at Γ: 4.47 mₑ along a, 17.3 along c and 320 along b, with a harmonic mean of 10.5. Their density-of-states mass, with all bands and valleys, is 17.4 mₑ. At the edge's own wavevector, the next band lies 0.03 eV lower. Among the states within 0.1 eV of the edge, that vertical distance falls to zero.", "With spin–orbit coupling the valence top is at a point near k = (0, 0.63, 0), so the holes' masses may differ from these."], "on_the_method": {"known_error": "We have no test on bands as narrow as its holes', whose masses depend strongly on the functional, and whose real carriers often hop as small polarons."}}, "run_times": {"this_property": ["r²SCAN single point with band energies, 6 runs (16 atoms, 36 k-points): from 14 s (bands at 36 k-points) to 58 s (bands at 320 k-points) on 16 vCPUs (Intel Xeon), summing to 3.9 min.", "r²SCAN single point with band energies (16 atoms, 36 k-points, bands at 2 k-points): 21 s on 4 vCPUs (Intel Xeon).", "BoltzTraP2, band interpolation and Boltzmann transport (16 atoms, 7 bands, 592 irreducible k-points): 17 s on 4 vCPUs (AMD EPYC).", "Together these used 64 vCPU-minutes."]}}